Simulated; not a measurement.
{"material": "amorphous SiO₂/largely crystalline HfO₂ with an oxide layer of 75% Mo and 25% P", "family": "dipole layers between amorphous silica and largely crystalline hafnia", "design": {"dopant": "Mo", "codopant": "P", "share": 25}, "added_cations_1e14_per_cm2": {"Mo": 5.44, "P": 1.81}, "method": "Learned potentials made this structure. NEP89 quenched the two films, and PET-MAD relaxed them, and then, with every mass set to 25 u, melted the middle of the stack at 5000 K, held it at 3200 K for 4.5 ps, cooled it to 1400 K in 9 ps and then to 100 K, and relaxed it. r²SCAN at 500 eV (PAW, Γ point, dipole correction) then relaxed it for up to 12 steps, towards 0.12 eV/Å. Atoms tagged 0 stayed where the potentials put them, and those tagged 2 moved as one body. The undoped stacks' and crystalline oxides' values were calculated beforehand in the DFT code, with the same PAW files. A threshold shift is the vacuum step of a blank, which is the same stack with a layer of HfO₂, less this stack's. In trials with P alone, no chain of bonds joined the silica to the hafnia in 3 of 16 cells. The shift of such a cell is that of two separate faces with the oxide between them, and not of a bonded gate stack.", "check_against_measurements": "This method missed its check: for six elements, differences between mean shifts were 0.32 V off, where 0.25 was allowed and predicting no change gives 0.44. That supports a large change's direction, and not its size. The other quantities are unchecked. No measured shift was compared for Mo. No measured shift was compared for P.", "limits": "There is no silicon channel, gate metal or fixed charge, and the layer was put at the interface by hand. The potentials have no explicit long-range electrostatics. PET-MAD's energies favour large dipoles more than r²SCAN's do, so it probably exaggerates differences between layers. The slab's free faces can set its gap. The melt's height is fixed by an assumed volume for each oxide, which the added thickness mostly repeats.", "note": "This is one small glass. Its step scatters from glass to glass by 0.6 to 1.2 V, depending on the layer, so only the mean of many is a prediction. A state's shares are as the DFT code divides it among the atoms, and another division would give other shares.", "zero_of_the_shifts": "The blank only adds HfO₂ to HfO₂, which should shift nothing, yet its vacuum step lies 0.26 ± 0.05 V from that of the stack with no layer, for an unknown cause. So the zero of these shifts is unsure by about that much, and those from the blank were mostly more negative than the measured ones. This layer's mean shift is negative from the blank and positive from the stack with no layer, so the calculation doesn't show which way it moves a threshold.", "r2SCAN": {"vacuum_step_hafnia_less_silica_eV": -1.586, "slab_gap_eV": 2.306, "highest_filled_state_shares": {"O": 0.94, "Si": 0.0, "Hf": 0.01, "P": 0.04, "Mo": 0.0}, "lowest_empty_state_shares": {"O": 0.37, "Si": 0.02, "Hf": 0.0, "P": 0.01, "Mo": 0.6}, "threshold_shift_V": 0.042, "largest_force_left_eV_per_angstrom": 0.499, "dopants": {"Mo": {"effective_coordination_number": 4.17, "oxygen_bond_angstrom": 1.801, "share_of_its_oxygens_on_Si": 0.29, "share_of_its_oxygens_on_Hf": 0.46}, "P": {"effective_coordination_number": 3.91, "oxygen_bond_angstrom": 1.535, "share_of_its_oxygens_on_Si": 0.25, "share_of_its_oxygens_on_Hf": 0.38}}, "Si_O_Si_bridges": 43, "oxygens_on_one_Si": 10, "O_O_bonds": 0}, "structure_from_the_learned_potentials": {"cell_angstrom": [10.5, 10.5, 31.0], "elements": "O Si Si Si O O O Si O O O O O O O Si O O Si Si O O Si O O Si O O Si O Si O Si O Si O O O Si O O O O O Si Si O O O Si O O O O Si O O Si O O O O O Si O Si O Si Si Si O O O O O Hf O Hf O O Hf Hf Hf Hf Hf O O O Hf O O O O Hf O Hf O O O O O O O O O O O O O Hf O Hf Hf O Hf Hf O O O O Hf Hf O O O Hf O O Hf O Hf Hf Hf O O O Hf O O O O Hf O O O O O P O O O O Mo O Mo O O O Mo O P O O O Mo O Mo O O Mo O O O O O", "tags": "1110101001101010110001001000111010000111111011110110101010000101001110101111211111112121212222212212122212221221222111112111222111222211221221211111111111111111111111111111111", "positions_angstrom": [[9.648, 4.513, 12.788], [6.5, 9.843, 10.481], [1.559, 7.703, 11.685], [6.634, 8.382, 7.601], [3.72, 4.216, 13.421], [3.826, 2.789, 8.916], [7.583, 0.541, 10.647], [9.465, 2.589, 8.369], [0.504, 2.255, 7.905], [0.626, 6.673, 12.544], [1.693, 7.107, 10.178], [0.215, 10.23, 7.862], [6.872, 8.816, 11.66], [9.564, 5.928, 6.181], [4.958, 10.363, 10.806], [0.152, 10.073, 6.227], [2.42, 0.365, 12.155], [9.259, 2.391, 9.951], [8.408, 1.641, 5.932], [4.251, 2.934, 7.376], [5.741, 6.997, 7.603], [6.514, 7.203, 13.652], [5.97, 5.375, 7.524], [7.142, 5.053, 6.46], [6.118, 6.41, 11.09], [5.689, 0.572, 6.194], [8.088, 7.968, 7.058], [10.138, 7.206, 8.492], [0.967, 0.158, 11.472], [2.976, 7.852, 12.444], [5.559, 5.133, 10.3], [8.391, 1.663, 7.567], [2.986, 4.142, 9.598], [6.766, 9.087, 9.043], [2.854, 0.858, 6.24], [1.548, 0.157, 5.568], [4.211, 0.313, 5.524], [1.262, 0.827, 10.041], [0.648, 6.154, 9.376], [2.146, 4.741, 15.505], [4.053, 5.374, 9.734], [6.482, 3.264, 14.373], [2.795, 3.551, 11.113], [4.683, 4.481, 7.077], [9.846, 5.89, 11.955], [7.378, 6.782, 14.972], [8.527, 6.793, 12.073], [10.073, 0.867, 11.905], [3.076, 2.492, 6.315], [3.618, 4.955, 14.827], [1.642, 4.857, 8.93], [6.43, 4.784, 8.96], [10.103, 5.486, 10.42], [9.149, 4.119, 7.972], [7.003, 7.301, 12.101], [2.651, 0.53, 7.85], [9.204, 2.761, 14.84], [9.586, 7.378, 6.958], [9.504, 0.503, 5.533], [8.792, 3.213, 5.533], [6.974, 1.133, 5.343], [4.443, 1.836, 12.483], [6.045, 9.573, 6.688], [4.051, 0.305, 12.124], [5.433, 1.809, 7.23], [8.686, 4.574, 6.478], [0.717, 9.074, 11.503], [8.75, 1.508, 11.208], [4.088, 3.352, 12.106], [1.196, 0.878, 8.484], [8.061, 2.492, 12.332], [10.424, 8.464, 6.061], [8.372, 2.484, 21.909], [10.063, 0.124, 19.964], [1.306, 2.756, 21.867], [8.613, 6.412, 20.31], [10.181, 1.203, 23.842], [3.418, 3.856, 21.558], [1.821, 3.553, 18.142], [10.38, 5.345, 20.262], [1.231, 1.4, 20.174], [1.452, 6.792, 20.022], [10.197, 9.195, 21.485], [6.747, 8.922, 21.521], [6.681, 4.982, 25.23], [1.384, 7.786, 21.973], [4.932, 8.934, 25.595], [5.052, 4.99, 21.414], [4.932, 7.566, 24.124], [2.39, 5.313, 20.86], [3.177, 3.732, 23.644], [6.681, 6.45, 23.836], [10.184, 3.732, 23.647], [10.18, 4.981, 25.233], [3.179, 1.203, 23.839], [8.365, 1.119, 20.328], [4.928, 3.685, 25.595], [1.434, 8.931, 25.596], [9.753, 9.703, 16.522], [10.18, 6.451, 23.84], [1.517, 10.374, 21.461], [1.433, 3.684, 25.607], [1.43, 0.874, 25.657], [8.431, 0.877, 25.656], [5.392, 1.799, 16.069], [8.427, 6.129, 25.654], [6.688, 3.73, 23.647], [4.932, 0.875, 25.649], [10.042, 2.614, 19.865], [4.931, 2.316, 24.123], [6.688, 8.979, 23.641], [9.962, 3.863, 21.508], [1.43, 7.566, 24.121], [1.43, 6.128, 25.654], [8.432, 7.568, 24.122], [8.509, 3.353, 18.067], [5.039, 2.486, 22.052], [9.979, 4.616, 17.068], [4.242, 0.105, 21.264], [10.12, 7.849, 19.975], [10.181, 10.228, 25.227], [3.144, 8.962, 21.522], [8.437, 10.192, 21.803], [8.337, 5.134, 21.944], [3.183, 6.452, 23.84], [6.683, 10.231, 25.226], [10.183, 8.98, 23.64], [6.514, 0.108, 20.334], [6.658, 3.933, 21.489], [8.479, 7.749, 21.981], [1.43, 2.319, 24.131], [8.433, 2.32, 24.128], [3.18, 10.227, 25.226], [8.436, 3.686, 25.605], [7.935, 1.548, 18.418], [5.198, 5.95, 18.554], [3.18, 4.98, 25.231], [6.684, 1.202, 23.836], [2.848, 8.16, 19.785], [4.933, 6.128, 25.657], [8.434, 8.934, 25.597], [5.578, 10.307, 16.752], [3.18, 8.979, 23.639], [4.941, 8.068, 22.02], [1.461, 0.869, 15.496], [6.929, 3.677, 16.808], [7.903, 4.309, 19.707], [8.692, 9.453, 15.347], [4.416, 9.786, 13.333], [5.437, 3.93, 11.384], [10.103, 2.076, 17.1], [6.369, 6.737, 16.215], [1.233, 4.782, 17.14], [5.903, 8.791, 17.982], [6.408, 7.033, 18.115], [1.95, 8.664, 14.74], [8.053, 5.336, 14.645], [1.614, 0.568, 18.281], [3.515, 8.366, 14.265], [6.869, 7.562, 20.034], [5.886, 3.202, 15.806], [1.558, 6.308, 17.96], [7.339, 9.993, 15.901], [4.658, 0.658, 18.428], [4.899, 1.292, 20.065], [4.702, 4.225, 15.84], [8.321, 3.65, 13.765], [6.09, 2.618, 19.89], [4.354, 9.144, 15.742], [0.507, 0.619, 16.858], [3.244, 2.291, 20.11], [8.555, 7.87, 15.332], [3.857, 6.551, 14.705], [8.107, 6.398, 18.23], [9.093, 10.017, 14.065]]}, "structure_after_r2SCAN": {"cell_angstrom": [10.5, 10.5, 31.0], "elements": "O Si Si Si O O O Si O O O O O O O Si O O Si Si O O Si O O Si O O Si O Si O Si O Si O O O Si O O O O O Si Si O O O Si O O O O Si O O Si O O O O O Si O Si O Si Si Si O O O O O Hf O Hf O O Hf Hf Hf Hf Hf O O O Hf O O O O Hf O Hf O O O O O O O O O O O O O Hf O Hf Hf O Hf Hf O O O O Hf Hf O O O Hf O O Hf O Hf Hf Hf O O O Hf O O O O Hf O O O O O P O O O O Mo O Mo O O O Mo O P O O O Mo O Mo O O Mo O O O O O", "tags": "1110101001101010110001001000111010000111111011110110101010000101001110101111211111112121212222212212122212221221222111112111222111222211221221211111111111111111111111111111111", "positions_angstrom": [[9.607, 4.424, 12.798], [6.558, 9.816, 10.496], [1.573, 7.65, 11.821], [6.634, 8.382, 7.601], [3.667, 4.182, 13.451], [3.826, 2.789, 8.916], [7.707, 0.453, 10.601], [9.465, 2.589, 8.369], [0.504, 2.255, 7.905], [0.577, 6.616, 12.612], [1.664, 7.101, 10.276], [0.215, 10.23, 7.862], [6.939, 8.79, 11.678], [9.564, 5.928, 6.181], [5.043, 10.369, 10.847], [0.152, 10.073, 6.227], [2.493, 0.375, 12.147], [9.296, 2.387, 9.952], [8.408, 1.641, 5.932], [4.251, 2.934, 7.376], [5.741, 6.997, 7.603], [6.366, 7.075, 13.584], [5.97, 5.375, 7.524], [7.142, 5.053, 6.46], [6.095, 6.462, 10.982], [5.689, 0.572, 6.194], [8.088, 7.968, 7.058], [10.138, 7.206, 8.492], [1.032, 0.127, 11.504], [2.97, 7.742, 12.613], [5.541, 5.13, 10.291], [8.391, 1.663, 7.567], [2.972, 4.129, 9.617], [6.766, 9.087, 9.043], [2.854, 0.858, 6.24], [1.548, 0.157, 5.568], [4.211, 0.313, 5.524], [1.272, 0.736, 10.035], [0.637, 6.171, 9.426], [2.052, 4.493, 15.573], [4.038, 5.359, 9.725], [6.487, 2.964, 14.37], [2.81, 3.522, 11.124], [4.683, 4.481, 7.077], [9.815, 5.826, 12.0], [7.275, 6.585, 14.85], [8.463, 6.679, 12.14], [10.151, 0.887, 11.923], [3.076, 2.492, 6.315], [3.53, 4.811, 14.916], [1.623, 4.863, 8.977], [6.43, 4.784, 8.96], [10.068, 5.498, 10.445], [9.149, 4.119, 7.972], [6.968, 7.256, 12.069], [2.651, 0.53, 7.85], [9.287, 2.6, 14.763], [9.586, 7.378, 6.958], [9.504, 0.503, 5.533], [8.792, 3.213, 5.533], [6.974, 1.133, 5.343], [4.498, 1.83, 12.51], [6.045, 9.573, 6.688], [4.121, 0.285, 12.169], [5.433, 1.809, 7.23], [8.686, 4.574, 6.478], [0.771, 9.052, 11.655], [8.822, 1.453, 11.184], [4.09, 3.339, 12.141], [1.196, 0.878, 8.484], [8.028, 2.393, 12.275], [10.424, 8.464, 6.061], [7.814, 1.687, 21.999], [9.404, -0.625, 20.088], [0.668, 1.847, 21.977], [7.981, 5.626, 20.392], [9.562, 0.374, 23.956], [2.803, 3.08, 21.691], [1.635, 2.736, 17.819], [9.705, 4.504, 20.234], [0.588, 0.539, 20.323], [0.795, 5.933, 20.228], [9.549, 8.404, 21.608], [6.133, 8.114, 21.628], [6.062, 4.152, 25.345], [0.746, 6.985, 22.116], [4.313, 8.104, 25.709], [4.429, 4.163, 21.426], [4.313, 6.736, 24.239], [1.511, 4.445, 21.293], [2.558, 2.902, 23.759], [6.062, 5.62, 23.95], [9.565, 2.902, 23.762], [9.561, 4.151, 25.348], [2.56, 0.373, 23.954], [7.619, 0.34, 20.418], [4.309, 2.855, 25.71], [0.814, 8.101, 25.711], [9.934, 9.185, 16.278], [9.561, 5.621, 23.955], [0.847, 9.533, 21.605], [0.814, 2.854, 25.722], [0.811, 0.044, 25.772], [7.812, 0.048, 25.77], [5.324, 1.494, 16.026], [7.808, 5.299, 25.768], [6.069, 2.9, 23.762], [4.313, 0.046, 25.764], [9.417, 1.854, 19.912], [4.312, 1.486, 24.238], [6.069, 8.15, 23.756], [9.405, 3.077, 21.606], [0.811, 6.736, 24.236], [0.811, 5.298, 25.769], [7.812, 6.738, 24.237], [8.185, 2.695, 18.22], [4.376, 1.65, 22.152], [9.741, 3.867, 17.144], [3.378, -0.694, 20.941], [9.532, 7.044, 20.122], [9.562, 9.398, 25.342], [2.503, 8.144, 21.629], [7.791, 9.428, 21.891], [7.762, 4.322, 22.044], [2.564, 5.622, 23.954], [6.064, 9.401, 25.341], [9.564, 8.15, 23.755], [5.812, -0.699, 20.525], [6.08, 3.143, 21.606], [7.857, 6.947, 22.102], [0.811, 1.489, 24.245], [7.814, 1.49, 24.243], [2.561, 9.397, 25.341], [7.817, 2.856, 25.72], [7.261, 0.85, 18.319], [4.725, 5.851, 18.188], [2.561, 4.15, 25.346], [6.065, 0.372, 23.951], [2.245, 7.235, 19.965], [4.314, 5.298, 25.772], [7.815, 8.104, 25.712], [5.943, 10.203, 16.971], [2.561, 8.149, 23.754], [4.323, 7.325, 22.128], [1.393, 0.88, 15.715], [6.855, 3.287, 16.817], [7.261, 3.591, 19.77], [8.782, 9.145, 15.167], [4.462, 9.728, 13.346], [5.427, 3.983, 11.434], [9.593, 1.326, 17.205], [6.34, 6.572, 16.143], [1.001, 4.128, 17.1], [6.144, 8.533, 18.065], [6.171, 6.69, 18.014], [2.228, 8.793, 15.0], [7.888, 5.117, 14.592], [1.216, -0.092, 18.46], [3.707, 8.303, 14.405], [6.327, 6.86, 20.073], [5.816, 2.906, 15.761], [1.236, 5.438, 18.246], [7.54, 9.751, 15.85], [4.362, 0.196, 18.414], [4.262, 0.628, 20.105], [4.656, 3.951, 15.813], [8.308, 3.467, 13.742], [5.77, 1.699, 20.15], [4.782, 8.977, 15.734], [0.377, 0.197, 16.883], [2.669, 1.681, 20.141], [8.541, 7.588, 15.09], [3.775, 6.41, 14.899], [7.689, 5.736, 18.311], [9.175, 9.776, 13.914]]}, "run_times": ["melt and quench of 2 cells with the learned potential PET-MAD, 64 runs (175 atoms): 2,249 to 5,786 s each on 4 vCPUs (AMD EPYC, Intel Xeon).", "r²SCAN relaxation, 127 runs (175 atoms): 171 to 1,363 s each on 16 vCPUs (AMD EPYC, Intel Xeon).", "HSE06 single point, 3 runs (175 atoms): 626 to 751 s each on 16 vCPUs (AMD EPYC).", "r²SCAN relaxation (175 atoms): 1,046 s on 16 vCPUs (Intel Xeon)."]}